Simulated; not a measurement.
{"formula": "K4TlNp3O12", "space_group": "Im-3m", "property": "Mössbauer parameters", "of": {"nucleus": "237Np"}, "method": {"name": "r²SCAN", "program": "dft", "known_error": "In our tests its isomer shifts missed 6 measured ones by 6 mm/s on average, of a range of 92."}, "notes": ["The parameters are for atoms at rest. They are calculated with harder PAW data than usual. Velocities are for the γ ray of 59.54 keV. They are calculated without the U, on the structure and in the magnetic order that r²SCAN+U gave. The coupling is eQVzz, for the ground level's tabulated quadrupole moment Q of +3886 mb (Stone, IAEA, INDC(NDS)-0833, 2021).", "The isomer shift is against NpAl₂, from the density at the nucleus by a straight line that is fitted to the measured shifts of 6 sites. So few sites, of which only one is in a metal, make the known error itself unsure. The one of Np(VI) was missed by 16 mm/s when it was left out of the fit. We haven't compared this nucleus's calculated couplings with measured ones.", "Spin–orbit coupling is left out, which can move the gradients at and beside Tl and Np. In our tests it moved some heavy elements' by next to nothing, and Bi's in Bi₂Se₃ by over half.", "The gradients are those of the magnetic state, whose order, uneven filling of the orbitals or slight distortion can give a site a gradient or an asymmetry that the structure's symmetry forbids.", "The line was fitted to shifts from −57 to +35 mm/s, so one outside that range may be further off.", "The remaining notes are on the crystal's structure and ground state.", "The ground state's moments on neptunium are the spins alone, without the orbital moments that spin–orbit coupling brings. The real moments on neptunium, and their order, may be quite different, or they may vanish.", "r²SCAN+U can choose the wrong magnetic order, or give one to a crystal that really has none."], "caution": "The crystal's structure or ground state is in some doubt; see the notes after the results.", "values": {"sites": {"Np": {"isomer_shift_mm_per_s": -58, "quadrupole_coupling_mm_per_s": null}}}, "structure": {"cell": {"a": 8.6}, "sites": [["K", "8c", 0.25, 0.25, 0.25], ["Tl", "2a", 0, 0, 0], ["Np", "6b", 0, 0.5, 0.5], ["O", "12d", 0.25, 0, 0.5], ["O", "12e", 0.276, 0, 0]], "relaxed_in": "r²SCAN+U (U = 1 eV on Np)", "starting_structure": "a calculated one from the Alexandria database"}, "ground_state": {"method": "r²SCAN+U", "program": "dft", "energy_above_hull_meV_per_atom": 23, "magnetic_order": "antiferromagnetic"}, "notes_on_the_results": {"notes": ["At Np the calculation gives a quadrupole coupling eQVzz of +77.88 mm/s, from Vzz = +39.8 along ⟨100⟩ (towards a neighbouring O) and η = 0, with Vzz in 10²¹ V/m².", "No quadrupole coupling is given as a value, since the f shell may be partly filled, and this calculation can't be relied on for which of its orbitals are filled.", "No hyperfine field is given, since at Np it usually comes mostly from the 5f electrons' orbital moment, which needs spin–orbit coupling.", "The remaining notes are on the crystal's structure and ground state.", "The electrons with a U may settle in several states, and this is the lowest that a search found in this cell.", "The crystal comes out as a metal with its U, which suits insulators: a U favours moments, and an order of charges or orbitals that would open a gap can be missed.", "Spin–orbit coupling takes the ground state's density of states at the Fermi level from 0.02 to 0.08 per eV per atom."]}, "run_times": {"this_property": ["r²SCAN single point (40 atoms, 3×3×3 k-mesh, spin-polarised): 1.9 min on 4 vCPUs (Intel Xeon).", "r²SCAN single point (40 atoms, 128 k-points, spin-polarised): 2.1 min on 16 vCPUs (Intel Xeon).", "r²SCAN single point with electric field gradients, 2 runs (40 atoms, spin-polarised, 800 eV cutoff): 2.5 min (5×5×5 k-mesh) and 5.5 min (256 k-points) on 16 vCPUs (Intel Xeon).", "Together these used 2.8 vCPU-hours."]}}